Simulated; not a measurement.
{"film": "amorphous In–Ga–Zn oxide (In:Ga:Zn = 1:3:2)", "defect": "one added H", "method": "Plane-wave PAW DFT in VASP 6.6.1, with the potentials In_d, Ga_d_GW, Zn, O and H, at 450 eV, in a periodic amorphous cell of about 72 metal atoms, made self-consistent at the one k-point (¼, ¼, ¼). Each run begins with a rough one in PBEsol, which in a charged cell gives a BRMIX warning, as it starts from neutral atoms. Every run is a single point at a structure that r²SCAN relaxed in our DFT code, in a cell that a learned potential had quenched. A defect's structure is a minimum from a search about one site. It needn't be the lowest there, nor its charge the stable one. The cell has one defect for about 100 O, and a uniform background cancels any charge. Its O are matched to the perfect film's by the least movement, which also names any vacant site, and a distance from the defect is from the nearest of that site and its H. r²SCAN and LAK are meta-GGAs, and HSE06 is a screened hybrid. A shift is a core electron's binding energy, as XPS sees it, less its element's mean in the perfect cell. An initial-state shift has no hole, and is that of the depth of r²SCAN's 1s level, for the metals too. A shift with the hole comes from the cost in total energy of taking an electron from one atom's O 1s, In 3d, Ga 2p or Zn 2p shell and out of the cell, while the valence electrons relax, without spin, and the atoms and the other core electrons are held. That cost less the 1s level's depth is set against its mean over eight O, or two atoms of that metal, drawn at random from the perfect cell, and the difference is added to the initial-state shift. A defect's cell is aligned with the perfect one on the levels of the half of the atoms that lie furthest from the defect. The atoms described are any hydroxyl's O, the nearest metal to any H on metal and, where electrons are trapped, the nearby metal or pair of metals whose spheres gain most s electrons in r²SCAN. Beside an H, those must also match the metals that hold the electrons in our DFT code. If that leaves no O or no metal, the most changed one is added, which is that within 4 Å whose 1s level the defect moves most, up or down. In, Ga and Zn count as bonded to O within 2.65, 2.35 and 2.5 Å, and to H within 2.45, 2.2 and 2.25, and H to O within 1.3.", "film's_making": "The film is modelled by 8 cubic, periodic and stoichiometric cells of 168 atoms, with no surface and no hydrogen of their own. A learned potential cooled each from a melt, at 10 K/ps from 1,900 to 700 K, at no pressure. r²SCAN relaxed the cells to zero pressure, though a cube keeps a shear stress of about 1 GPa, and aged them: it put a vacancy (neutral, and +2) or a proton at each O, or a hydride beside each metal atom, relaxed, undid that and relaxed again, and kept any form that was over 0.04 eV lower with no O–O or metal–metal bond. A wider search can still find lower ones. A sputtered or ALD film isn't made so, and its structure may differ.", "known_errors": "An initial-state shift can have the wrong sign beside a defect: in our first 450 or so defects, r²SCAN's hole added 0.4 to 1.0 eV at a hydroxyl, and took 0.3 to 1.0 eV from a metal with trapped electrons, 0.2 ± 0.1 from a hydride's metal and 0.1 ± 0.2 from an O beside a vacancy. Beside a charged defect that was alone, with no free carriers, the shifts would be roughly 0.2 eV higher for each positive charge and lower for each negative one, which can be 100% of them, and that isn't added. The few drawn atoms leave the zero of the shifts with a hole unsure by about 0.04 eV, or 8% of a shift of 0.5 eV. In five defects' cells, a cutoff of 600 eV or four k-points moved r²SCAN's shifts by at most 0.01 eV, or 2% of their mean size. Between gases, such shifts were within about 5% of those of PySCF with all electrons, though each metal had only two or three gases. No larger cell was tried, and no second code has repeated a film.", "lab_check": "Against hydroxyls' measured O 1s shifts in eight crystalline hydroxides and oxyhydroxides, r²SCAN's were 14% (0.16 eV) off on average, mostly too small, which passes our bar of 25%. LAK's and HSE06's were 12% off. In amorphous InGaZnO₄, ZnGa₂O₄ and ZnAl₂O₄, seven separations of O 1s from a metal's line, less the same in that metal's own oxide, were 92% (0.23 eV) off in r²SCAN, which misses that bar, though the sources themselves scatter by 0.1 to 0.3 eV. The shifts of metal–metal bonds in GaSe and InSe had the right sign and were 33% too small, but are too few for a test. No shift at a vacancy or a hydride was checked.", "series": "XPS shifts: added H atoms in amorphous In–Ga–Zn oxide (In:Ga:Zn = 1:3:2)", "cell": {"name": "cell 1, site 145", "atoms_with_no_defect": "In12 Ga36 Zn24 O96", "side_Å": 12.82, "film's_density_g/cm³": 5.48}, "charge": "−1", "hydrogen_is": "a hydroxyl", "atoms_within_4_Å_of_the_defect_or_described_below,_by_their_numbers_in_this_cell,_xyz_in_Å": "H 168: 0.00 0.00 0.00; O 128: 0.60 -0.61 -0.45; Ga 41: 2.41 -0.23 0.22; O 79: -1.08 1.86 1.15; O 110: 1.84 1.65 0.36; Zn 54: -0.77 -2.03 -1.45; O 136: -2.40 -1.40 -0.48; O 111: 1.53 -0.26 2.41; In 7: 0.81 1.67 2.22; Zn 63: 1.42 2.20 -1.41; Zn 55: -0.72 0.40 -2.87; O 145: -1.28 -1.05 2.55; In 11: -2.91 0.61 -1.37; O 114: 0.35 -1.36 -3.07; Zn 52: -2.36 -2.04 1.29; O 101: 0.98 1.36 -3.03; O 89: 2.63 -2.19 0.56; Ga 39: 0.38 -1.43 3.18; O 161: 0.25 -3.54 -0.70; O 88: 3.29 0.15 -1.50; Ga 19: -2.81 1.61 1.84; Zn 51: 2.23 -0.67 -2.92; Ga 33: -0.73 3.67 0.71; O 165: 0.00 3.73 -1.04; Ga 14: 2.08 -3.32 -0.80", "about_this_form": ["Its H is bonded as at charge +1, and metals nearby trap the two further electrons. Except in Ga-rich films with no In, such forms nearly always lie over their site's form at +1 in HSE06, even with the Fermi level at the conduction edge.", "The film doesn't go back once this defect is undone, so its changes include a lasting rearrangement."], "atoms": [{"line": "O 1s of atom 128", "is": "a hydroxyl's O", "neighbours_(and_how_many_O_each_metal_has)": "Ga at 1.96 Å (5 O), Zn at 2.21 Å (5 O); H at 0.966 Å", "from_the_defect_Å": 0.97, "in_the_perfect_film": "Zn at 1.95 Å (4 O), Zn at 1.98 Å (5 O), Zn at 2.02 Å (4 O), In at 2.10 Å (5 O)", "moved_from_there_Å": 2.91, "initial-state_shift_in_r²SCAN_eV": -0.18, "of_which_the_change_from_the_perfect_film_eV": 0.0, "shift_with_the_hole_eV": {"r²SCAN": 0.46, "LAK": 0.6, "HSE06": 0.44}}, {"line": "In 3d of atom 11", "is": "a metal with a share of the trapped electrons", "neighbours": "O at 2.09, 2.17, 2.25 and 2.40 Å; nearest metal Zn at 2.67 Å", "from_the_defect_Å": 3.27, "in_the_perfect_film": "O at 2.05, 2.10, 2.10, 2.20 and 2.28 Å; nearest metal Zn at 3.04 Å", "moved_from_there_Å": 0.29, "s_electrons_gained_in_r²SCAN": 0.12, "initial-state_shift_in_r²SCAN_eV": -0.07, "of_which_the_change_from_the_perfect_film_eV": 0.06, "shift_with_the_hole_eV": {"r²SCAN": -0.6, "LAK": -0.61, "HSE06": -0.69}}, {"line": "Zn 2p of atom 55", "is": "a metal with a share of the trapped electrons", "neighbours": "O at 1.96, 2.05 and 2.07 Å; nearest metal In at 2.67 Å", "from_the_defect_Å": 2.99, "in_the_perfect_film": "O at 1.95, 1.95, 1.98 and 2.02 Å; nearest metal Zn at 2.82 Å", "moved_from_there_Å": 0.4, "s_electrons_gained_in_r²SCAN": 0.05, "initial-state_shift_in_r²SCAN_eV": 0.92, "of_which_the_change_from_the_perfect_film_eV": 0.5, "shift_with_the_hole_eV": {"r²SCAN": 0.17, "LAK": 0.13, "HSE06": 0.11}}], "other_atoms_within_4_Å": {"columns": "the atom (and its neighbours), its distance from the defect in Å, its initial-state shift in r²SCAN, and the change in that from the perfect film, in eV", "rows": ["Ga 41 (5 O, was 4 O) 2.43 -0.33 -0.33", "O 79 (InGa2) 2.44 0.14 0.22", "O 110 (In2GaZn, was InGaZn) 2.50 -0.32 -0.36", "Zn 54 (5 O, was 4 O) 2.61 -0.11 -0.46", "O 136 (InZn3) 2.82 -0.32 -0.36", "O 111 (InGaZn) 2.87 0.12 0.18", "In 7 (6 O) 2.90 -0.47 0.13", "Zn 63 (4 O) 2.97 0.32 0.11", "O 145 (Ga2Zn) 3.04 0.12 -0.04", "O 114 (GaZn3) 3.37 0.09 -0.43", "Zn 52 (4 O) 3.38 -0.07 -0.13", "O 101 (GaZn3) 3.46 0.16 0.04", "O 89 (Ga3) 3.47 -0.15 -0.64", "Ga 39 (4 O) 3.51 -0.17 0.04", "O 161 (Ga2Zn) 3.62 0.10 -0.32", "O 88 (Ga2Zn) 3.62 -0.36 -0.22", "Ga 19 (4 O) 3.72 0.02 0.11", "Zn 51 (5 O) 3.73 -0.38 -0.21", "Ga 33 (4 O) 3.80 0.36 0.07", "O 165 (Ga2Zn2) 3.88 0.90 0.13", "Ga 14 (4 O) 4.00 -0.33 -0.23"]}, "initial-state_shifts_in_r²SCAN_of_the_cell's_95_O_other_than_a_hydroxyl's": {"mean_change_from_the_perfect_film_of_the_11_within_4_Å_eV": -0.16, "greatest_eV": {"here": 0.9, "at_the_same_sites_in_the_perfect_film": 0.8}, "number_over_+0.8_eV": {"here": 1, "at_the_same_sites_in_the_perfect_film": 0}}, "rough_addition_to_the_shifts_beside_the_defect_if_it_were_alone,_with_no_background_or_free_carriers,_as_a_point_charge_in_the_film's_calculated_static_permittivity_eV": -0.23, "mean_seconds_for_one_hole_on_16_vCPUs,_with_the_last_two_starting_from_r²SCAN's_orbitals": {"the start in PBEsol": 221, "r²SCAN": 358, "LAK": 354, "HSE06": 2349}, "run_times": ["r²SCAN ground state, with core levels and field gradients, in VASP, 2 runs (168 to 169 atoms): 764 to 992 s each on 16 vCPUs (AMD EPYC).", "single points with a core hole in r²SCAN, then LAK, then HSE06, in VASP, 3 runs (169 atoms): 2,701 to 3,826 s each on 16 vCPUs (AMD EPYC, Intel Xeon).", "LAK ground state, with core levels and field gradients, in VASP (169 atoms): 719 s on 16 vCPUs (AMD EPYC).", "HSE06 ground state, with core levels and field gradients, in VASP (169 atoms): 4,101 s on 16 vCPUs (AMD EPYC)."]}